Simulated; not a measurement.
{"series": "Capture at the levels of La_Hf in Hf₀.₅Zr₀.₅O₂ in hafnia's polar orthorhombic form, with Hf and Zr in alternate (001) planes", "what_changes": "the charge", "about": "These values are gathered from the members' own records, and the series may have further members that aren't given here. A pair of members is compared in the methods that have both. The methods disagree on it if two put it in opposite orders, each by more than any stated margin, and it's otherwise too close to tell if one is within that margin. Signs are counted likewise. A percentage is null where the mean size is within the margin. Agreement between methods doesn't show that they're right.", "quantities": [{"quantity": "the level above the valence band, in eV", "methods_and_checks": ["DFT, in supercells of 120 to 224 sites, with the screened hybrid HSE06, r²SCAN with 1/ε∞ of exact exchange (DD-r²SCAN), the middle-range hybrid HISS and plain r²SCAN. Each has its own band edges and its own curves, along the line between the two charges' minima. A small v is a vacancy. HSE06's levels passed their lab check, missing 55 measured ones, mostly in Si, Ge and GaN, by 0.13 eV on average (10% of the gap), while HISS's and r²SCAN's failed it. HSE06's differences within a host missed by 0.14 eV, nearly their own mean size, its only three in oxides were about 0.4 eV too shallow, and no gate oxide or silicon nitride was checked."], "members": [{"member": "(+2/+1)", "note": "Its own record has further notes. It's outside the gap in r²SCAN. The search for starts, in HSE06 or r²SCAN, met a state well under its own lowest La_Hf(+2), at this charge or another, in which the host had rearranged further or another defect had formed. That state wasn't taken as a start. The search for starts, in HSE06 or r²SCAN, met a state well under its own lowest La_Hf(+1), at this charge or another, in which the host had rearranged further or another defect had formed. That state wasn't taken as a start.", "HSE06": 0.41, "DD-r²SCAN": 0.81, "HISS": 0.92, "r²SCAN": -0.26}, {"member": "(+1/0)", "note": "Its own record has further notes. The search for starts, in HSE06 or r²SCAN, met a state well under its own lowest La_Hf(+1), at this charge or another, in which the host had rearranged further or another defect had formed. That state wasn't taken as a start. The search for starts, in HSE06 or r²SCAN, met a state well under its own lowest La_Hf(0), at this charge or another, in which the host had rearranged further or another defect had formed. That state wasn't taken as a start.", "HSE06": 0.63, "HISS": 1.07, "r²SCAN": 0.05}, {"member": "(0/-1)", "note": "Its own record has further notes. The search for starts, in HSE06 or r²SCAN, met a state well under its own lowest La_Hf(0), at this charge or another, in which the host had rearranged further or another defect had formed. That state wasn't taken as a start.", "HSE06": 0.75, "DD-r²SCAN": 1.11, "HISS": 1.17, "r²SCAN": 0.16}]}, {"quantity": "the mean of the two charges' relaxation energies, in eV", "methods_and_checks": ["DFT, in supercells of 120 to 224 sites, with the screened hybrid HSE06, r²SCAN with 1/ε∞ of exact exchange (DD-r²SCAN), the middle-range hybrid HISS and plain r²SCAN. Each has its own band edges and its own curves, along the line between the two charges' minima. A small v is a vacancy. These missed their lab check: 20 in HSE06, mostly in GaN, were too large by 0.17 eV on average (53% of their mean), as an offset and not a factor, though changes within a host were good to 28%."], "members": [{"member": "(+2/+1)", "note": "Its own record has further notes. HSE06's, DD-r²SCAN's and r²SCAN's rest on an extended curve.", "HSE06": 1.13, "DD-r²SCAN": 1.22, "HISS": 1.35}, {"member": "(+1/0)", "note": "Its own record has further notes. HSE06's, DD-r²SCAN's, HISS's and r²SCAN's rest on an extended curve.", "HSE06": 1.24, "DD-r²SCAN": 1.29, "HISS": 1.4}, {"member": "(0/-1)", "note": "Its own record has further notes. HSE06's, DD-r²SCAN's and r²SCAN's rest on an extended curve.", "HSE06": 1.25, "DD-r²SCAN": 1.3, "HISS": 1.38, "r²SCAN": 0.92}]}, {"quantity": "the classical barrier to capturing an electron, in eV, where the level is in the gap and the curves give one under 2.5", "methods_and_checks": ["DFT, in supercells of 120 to 224 sites, with the screened hybrid HSE06, r²SCAN with 1/ε∞ of exact exchange (DD-r²SCAN), the middle-range hybrid HISS and plain r²SCAN. Each has its own band edges and its own curves, along the line between the two charges' minima. A small v is a vacancy. These missed their lab check: half of 16 in HSE06 were 0.12 to 2.3 eV where the measured activation energy is under 0.09, so a high one doesn't show that the real capture is slow."], "members": [{"member": "(+2/+1)", "note": "Its own record has further notes. HSE06's is over 2.5."}, {"member": "(+1/0)", "note": "Its own record has further notes. HSE06's rests on an extended curve."}, {"member": "(0/-1)", "note": "Its own record has further notes."}]}, {"quantity": "the classical barrier to capturing a hole, in eV, where the level is in the gap and the curves give one under 2.5", "methods_and_checks": ["DFT, in supercells of 120 to 224 sites, with the screened hybrid HSE06, r²SCAN with 1/ε∞ of exact exchange (DD-r²SCAN), the middle-range hybrid HISS and plain r²SCAN. Each has its own band edges and its own curves, along the line between the two charges' minima. A small v is a vacancy. These missed their lab check: half of 16 in HSE06 were 0.12 to 2.3 eV where the measured activation energy is under 0.09, so a high one doesn't show that the real capture is slow."], "members": [{"member": "(+2/+1)", "note": "Its own record has further notes. DD-r²SCAN's rests on an extended curve.", "DD-r²SCAN": 0.03, "HISS": 0.03}, {"member": "(+1/0)", "note": "Its own record has further notes. HSE06's, DD-r²SCAN's, HISS's and r²SCAN's rest on an extended curve.", "HSE06": 0.06, "DD-r²SCAN": 0.01, "HISS": 0.01}, {"member": "(0/-1)", "note": "Its own record has further notes. HSE06's, DD-r²SCAN's and r²SCAN's rest on an extended curve.", "HSE06": 0.03, "DD-r²SCAN": 0.0, "HISS": 0.0}]}]}